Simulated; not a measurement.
{"formula": "CuInW2O8", "space_group": "C2/c", "property": "point defect", "of": {"defect": "Mg on In's site"}, "method": {"name": "r²SCAN supercell at one k-point, searched from several starting structures in PBEsol, relaxed in VASP, given its energies by single points in our DFT code, corrected for its size, and set against HSE06's band edges", "program": "VASP 6.6.1 for the supercells' structures, with our DFT code for their energies, our DFT code for the band edges and the permittivity, and pydefect 0.10.1 for the correction", "known_error": "Twenty-four acceptors' levels were 0.26 eV from measured ones on average, and mostly too deep; formation energies were 0.5 eV off for Schottky and Frenkel pairs, nearly all in halides, and a like calculation of neutral oxygen vacancies was 0.8 eV off. All those tests but the oxygen vacancies' had VASP's energies for the supercells, and not our DFT code's. The cells weren't relaxed again in our DFT code, which would usually change the energies only slightly."}, "notes": ["Charges from +1 to −1 were calculated, in a supercell of 96 atoms whose images lie 9.9 Å apart. There, at one mean-value k-point, away from Γ, VASP relaxed eight defect structures with PBEsol, and then, with r²SCAN, the best at each charge that the defect held. A relaxation stops, often at its first step in the second functional, once it is predicted to gain under 4 meV more in the first or 8 meV in the second, and that gain is counted. One that runs out of steps may have up to 50 meV left. The size correction (after Kumagai and Oba) uses a static permittivity of 14 to 22 by axis.", "Only the nearest neighbours are listed, so longer bonds may be left out.", "The remaining notes are on the crystal's structure and ground state.", "r²SCAN puts Cu's and Ag's filled d levels too high, so such a compound's gap is typically 0.8 to 1.5 eV too narrow, and can close."], "values": {"host_band_gap_eV": 1.68, "stable_charges": [0, -1], "transition_levels": [{"charges": "0/-1", "above_valence_band_eV": 0.09, "below_conduction_band_eV": 1.59, "kind": "shallow acceptor"}], "formation_energy_with_fermi_level_at_valence_band_top_eV": {"0": 0.49, "-1": 0.58}, "formation_energy_with_fermi_level_in_mid_gap_eV": -0.26, "growth_for_these_energies": {"favours_the_defect": "most", "chemical_potentials_from_elements_at_0_K_eV": {"Mg": -5.33, "In": -2.61}, "in_equilibrium_with": ["solid CuO from the Materials Project", "solid WO₃ from the Materials Project", "solid MgWO₄ from the Materials Project"]}}, "structure": {"cell": {"a": 9.583, "b": 11.667, "c": 4.97, "beta": 91.46}, "sites": [["Cu", "4e", 0, 0.1554, 0.25], ["In", "4e", 0, 0.6619, 0.25], ["W", "8f", 0.2412, 0.0883, 0.7474], ["O", "8f", 0.1187, 0.1877, 0.5963], ["O", "8f", 0.1292, 0.3178, 0.1024], ["O", "8f", 0.1454, 0.4474, 0.5618], ["O", "8f", 0.1419, 0.0502, 0.0563]], "relaxed_in": "r²SCAN", "starting_structure": "a measured one from the Crystallography Open Database"}, "ground_state": {"method": "r²SCAN", "program": "our DFT code", "energy_above_hull_meV_per_atom": 0, "magnetic_order": "none"}, "notes_on_the_results": {"notes": ["Aligned by the mean electrostatic potential, HSE06's valence-band top lies 0.67 eV below r²SCAN's, and its conduction-band bottom 0.21 eV above r²SCAN's, whose gap is 0.80 eV with the supercell's settings. These values leave out spin–orbit coupling, which hardly changes the ground state's gap. Unless it is said below, a deep level stays put while those edges move, so its depth changes by that edge's shift.", "The formation energies and levels are from single points in our DFT code with r²SCAN, at the same k-point, on the structures that VASP relaxed: the perfect cell's and the defect's at a charge of −1. The elements' energies are our DFT code's too, as the chemical potentials are. The structures, the spins, the orbitals that decide which states count and the band masses are VASP's. So are r²SCAN's own gap and band edges above.", "The level (0/−1) is shallow: no deeper state of its hole was found by a search that began in PBEsol, and a hydrogen-like model with a calculated band mass of 2.1 free-electron masses binds it by roughly 0.09 eV.", "At a charge of −1, it has 6 O at 2.06 to 2.17 Å, where In had 6 O at 2.12 to 2.24 Å.", "O₂ is taken as no richer than at 1000 K and 1 bar, and all else is at 0 K. With the Fermi level less than 1.10 eV below the conduction-band bottom its energy is below zero, so it would form until it had pushed the Fermi level back."]}, "run_times": {"this_property": ["Our DFT code, r²SCAN single point (24 atoms, 36 k-points): 14 s on 4 vCPUs (AMD EPYC).", "Our DFT code, HSE06 single point with band energies (24 atoms, 54 k-points, bands at 4 k-points): 4.3 min on 16 vCPUs (AMD EPYC).", "Our DFT code, r²SCAN single point with band energies (24 atoms, 90 k-points, bands at 4 k-points): 10 s on 16 vCPUs (AMD EPYC).", "Our DFT code, r²SCAN DFPT Γ-point phonons, permittivity and Born charges with their ground state (24 atoms, 80 k-points, further k-points of its own for the field's response): 4.9 min on 16 vCPUs (AMD EPYC).", "pydefect, finite-size charge corrections, 7 runs: 2 s each on 4 vCPUs (Intel Xeon), summing to 14 s.", "Our DFT code, r²SCAN single point, 2 runs (96 atoms, 1 k-point): 33 s and 79 s (charged cell) on 4 vCPUs (Intel Xeon).", "Its runs, timed or not, include those on the perfect crystal, and any on an element, but not those behind its hull of competing phases."]}}